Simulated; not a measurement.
{"material": "amorphous Zr₅₂Ni₃₈Mg₁₀", "family": "amorphous metals", "design": {"base": "Zr", "second": "Ni", "second_percent": 38, "third": "Mg", "third_percent": 10, "fourth": null, "fourth_percent": 0}, "nominal_atomic_percent": {"Mg": 10.0, "Ni": 38.0, "Zr": 52.0}, "method": "One cell of this glass, which learned potentials quenched from the melt and DFT then relaxed. One cell's values scatter about the glass's. So fast a quench leaves more disorder than a real glass has, and the composition may really crystallise or unmix. VASP then calculated the cells in r²SCAN at one k-point, without spin. A cell counts as relaxed if no force is over 0.15 eV/Å. For the moduli, our DFT code relaxed the atoms of this cell further, to a tolerance of 0.01 eV/Å, in r²SCAN at one k-point, at VASP's volume and with spin treated as in VASP. Atoms moved by up to 0.27 Å, so the moduli are of a slightly different structure from the other values'. Our DFT code then relaxed the atoms again under each of six strains, at ±1%. A cell gives no moduli if an atom then moves by over 0.15 Å. One k-point is coarse for a metal, so a finer mesh could move the moduli either way. The moduli are Voigt's averages, an upper bound. Neighbours are counted within the mean of their solid-angle shells, and their means are over the atoms. The mean bond length averages each kind of bond's median. The formation energy is from the elements' crystals and molecules, whose runs had their own cutoff and k-meshes, with no correction.", "check_against_measurements": {"summary": "Against measurements on amorphous metals, this method's mean error, and its root-mean-square error in a change, were: density 3% high and 9% (31 cases); Young's modulus 9% low and 17% (58 cases, and 2 with no value). Over amorphous materials of all sorts, they were 1% high and 2% for 50 bond lengths, and 1% high and 13% for 53 coordination numbers. No formation energy or thermal conductivity was compared. Magnetisations were compared almost only for alloys rich in Fe, Co and Ni. The spins start parallel, so a dilute alloy can keep a moment here and really be no ferromagnet, as Co₄₅Y₅₅ did, with 0.12 T. Moduli for which DFT relaxed the atoms under strain, as here, weren't compared with measurements. In those that were, a learned potential proposed how the atoms shift, which relaxes them less fully, and so gives stiffer values. So this record's method is probably further below measured moduli, on average, than that comparison shows.", "properties": {"density": {"bar": "missed, with an error in a change of 9%, against a bar of 5.5% and 80% for predicting no change", "least_change_taken_as_resolved": "10%"}, "Young's modulus": {"bar": "unchecked", "least_change_taken_as_resolved": "22%"}}}, "atoms_in_the_cell": {"Mg": 10, "Ni": 38, "Zr": 52}, "density_g_per_cm3": 6.719, "youngs_modulus_gpa": 73.003, "mean_coordination": 12.22, "mean_bond_length_angstrom": 2.944, "formation_energy_ev_per_atom": -0.197, "bulk_modulus_gpa": 110.863, "shear_modulus_gpa": 26.255, "failures": [], "structure_from_the_learned_potential": {"cubic_cell_side_angstrom": 12.15, "positions_angstrom": {"Mg": [[5.439, 8.17, 4.049], [11.506, 5.61, 11.981], [5.646, 0.352, 9.705], [11.154, 0.866, 1.581], [1.939, 10.608, 8.14], [5.513, 3.055, 2.956], [4.414, 7.742, 1.001], [4.153, 6.42, 5.962], [10.344, 3.208, 0.26], [0.203, 3.393, 2.878]], "Ni": [[9.261, 12.123, 3.354], [10.301, 2.193, 3.958], [4.674, 10.099, 9.255], [11.933, 1.454, 11.046], [1.691, 10.798, 3.688], [9.852, 2.334, 9.72], [11.385, 6.321, 9.606], [2.855, 3.766, 2.31], [10.727, 4.592, 4.685], [1.709, 2.505, 7.839], [6.642, 5.56, 4.044], [6.382, 9.589, 2.049], [12.093, 8.251, 11.28], [7.559, 10.799, 10.199], [7.892, 11.861, 5.6], [1.817, 7.758, 6.449], [0.145, 0.648, 3.904], [5.507, 8.547, 6.784], [8.542, 4.841, 5.572], [8.927, 5.482, 0.668], [9.468, 7.113, 11.049], [6.713, 1.441, 7.133], [4.788, 7.706, 10.593], [2.651, 8.094, 3.636], [7.571, 5.305, 8.098], [9.148, 7.289, 8.619], [6.863, 0.48, 12.065], [6.351, 5.176, 1.53], [11.132, 5.705, 2.455], [0.164, 7.937, 3.25], [4.787, 2.719, 10.566], [7.473, 8.58, 11.832], [3.966, 11.999, 7.543], [2.7, 3.809, 9.859], [11.344, 10.617, 7.86], [11.119, 10.387, 0.466], [5.797, 10.61, 4.503], [8.636, 1.673, 1.743]], "Zr": [[4.912, 0.831, 5.112], [1.578, 5.969, 1.638], [9.346, 0.562, 11.301], [2.716, 9.599, 10.937], [0.017, 3.743, 9.472], [4.212, 4.616, 0.098], [9.425, 9.29, 6.964], [5.552, 10.316, 11.793], [7.042, 2.898, 9.215], [4.887, 5.308, 8.987], [1.323, 9.017, 1.342], [0.044, 3.021, 5.912], [3.52, 7.981, 8.38], [11.218, 10.433, 3.042], [6.134, 4.031, 6.174], [7.458, 7.041, 6.112], [4.204, 5.692, 3.154], [1.845, 0.47, 5.992], [1.564, 2.967, 0.059], [8.59, 10.523, 1.011], [8.724, 0.04, 8.289], [3.018, 3.456, 5.165], [10.647, 5.922, 7.056], [2.011, 6.406, 10.683], [1.908, 5.27, 7.676], [9.723, 9.444, 10.231], [4.341, 1.277, 0.529], [10.511, 0.075, 5.648], [3.958, 10.522, 2.508], [0.265, 8.254, 8.586], [10.439, 7.912, 1.173], [6.243, 10.866, 7.157], [2.495, 1.239, 3.07], [9.27, 4.831, 9.912], [6.819, 8.371, 9.117], [0.254, 9.408, 5.571], [6.644, 0.148, 2.519], [6.874, 6.12, 11.302], [2.543, 0.918, 9.993], [8.807, 4.289, 2.873], [1.703, 11.925, 0.697], [9.403, 2.934, 7.134], [11.74, 0.944, 8.377], [7.22, 3.1, 0.212], [7.884, 1.991, 4.674], [10.054, 7.24, 4.292], [1.021, 5.953, 4.674], [7.555, 7.277, 2.129], [0.1, 11.007, 10.529], [8.2, 9.794, 4.145], [3.464, 9.785, 5.578], [4.203, 2.403, 7.859]]}}, "structure_relaxed_by_dft": {"cubic_cell_side_angstrom": 12.127, "positions_angstrom": {"Mg": [[5.378, 8.157, 4.01], [11.482, 5.584, 11.913], [5.647, 0.333, 9.699], [11.148, 0.842, 1.557], [1.853, 10.568, 8.126], [5.442, 3.061, 2.97], [4.323, 7.74, 0.977], [4.174, 6.433, 5.964], [10.268, 3.233, 0.293], [0.133, 3.41, 2.825]], "Ni": [[9.24, 12.113, 3.345], [10.223, 2.201, 3.958], [4.705, 10.045, 9.272], [11.873, 1.467, 11.011], [1.729, 10.851, 3.722], [9.863, 2.364, 9.674], [11.454, 6.209, 9.532], [2.743, 3.777, 2.238], [10.757, 4.602, 4.684], [1.746, 2.544, 7.823], [6.553, 5.518, 4.065], [6.383, 9.541, 2.04], [0.001, 8.185, 11.296], [7.552, 10.717, 10.094], [7.966, 11.752, 5.64], [1.795, 7.72, 6.456], [0.132, 0.668, 3.875], [5.537, 8.58, 6.753], [8.576, 4.857, 5.593], [8.88, 5.503, 0.683], [9.504, 7.067, 10.969], [6.743, 1.437, 7.15], [4.769, 7.663, 10.551], [2.602, 8.002, 3.655], [7.565, 5.4, 8.084], [9.232, 7.32, 8.541], [6.875, 0.508, 12.002], [6.284, 5.174, 1.553], [11.019, 5.684, 2.397], [0.121, 7.821, 3.183], [4.843, 2.667, 10.608], [7.627, 8.543, 11.837], [3.876, 11.933, 7.639], [2.73, 3.783, 9.897], [11.272, 10.616, 7.92], [11.104, 10.336, 0.477], [5.786, 10.597, 4.479], [8.648, 1.632, 1.692]], "Zr": [[4.826, 0.868, 5.079], [1.534, 6.0, 1.574], [9.332, 0.63, 11.285], [2.699, 9.608, 10.959], [0.062, 3.682, 9.45], [4.166, 4.604, 0.064], [9.396, 9.339, 6.901], [5.629, 10.249, 11.775], [7.019, 2.914, 9.253], [4.915, 5.289, 8.974], [1.242, 9.062, 1.411], [0.098, 2.936, 5.833], [3.53, 8.01, 8.37], [11.154, 10.392, 3.072], [6.173, 4.046, 6.248], [7.463, 7.045, 6.058], [4.09, 5.696, 3.136], [1.874, 0.484, 5.967], [1.542, 2.88, 0.073], [8.594, 10.534, 1.002], [8.713, 0.117, 8.278], [3.13, 3.442, 5.233], [10.645, 5.908, 7.014], [2.025, 6.414, 10.625], [1.915, 5.242, 7.663], [9.73, 9.432, 10.181], [4.337, 1.237, 0.551], [10.513, 0.105, 5.627], [3.963, 10.569, 2.486], [0.203, 8.225, 8.563], [10.392, 7.884, 1.136], [6.143, 10.934, 7.133], [2.49, 1.316, 3.072], [9.22, 4.85, 9.836], [6.857, 8.287, 9.049], [0.297, 9.389, 5.527], [6.644, 0.144, 2.539], [6.85, 6.136, 11.301], [2.556, 0.895, 9.985], [8.739, 4.262, 2.941], [1.73, 11.892, 0.704], [9.372, 2.909, 7.08], [11.756, 0.91, 8.281], [7.174, 3.129, 0.239], [7.768, 1.938, 4.734], [10.068, 7.261, 4.314], [1.031, 5.917, 4.661], [7.549, 7.235, 2.177], [0.093, 11.042, 10.548], [8.168, 9.717, 4.115], [3.434, 9.772, 5.556], [4.225, 2.36, 7.889]]}}, "run_times": ["tight r²SCAN relaxation in our DFT code, 6 runs (100 atoms): 65 to 315 s each on 16 vCPUs (AMD EPYC, Intel Xeon).", "r²SCAN relaxations in our DFT code at a strain of each sign, 19 runs (100 atoms): 78 to 360 s each on 16 vCPUs (AMD EPYC, Intel Xeon)."]}